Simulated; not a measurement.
{"formula": "CuMnCrO4", "space_group": "Imma", "property": "magnetic ground state among collinear orders", "method": {"name": "r²SCAN", "program": "dft", "known_error": "On insulators without a U in our tests, it told rightly whether a magnet has a net moment or is an antiferromagnet in 124 of 135, missed measured ordered moments by 0.4 μB on average, and gave an order to 9 of 22 that really have none. Its competing phases and elements may have used any of our builds. Put on one zero, their energies agreed within 0.13 meV per atom in nine of ten, but about one magnetic run in fifty ended in another state."}, "notes": ["The moments are spins alone, and a site's is that within a sphere whose radius is about 0.4 of its atom's shortest bond."], "caution": "Some of these results are doubtful; see the notes after them.", "structure": {"cell": {"a": 5.866, "b": 5.826, "c": 8.266}, "sites": [["Cu", "4e", 0, 0.25, 0.6233], ["Mn", "4a", 0, 0, 0], ["Cr", "4c", 0.25, 0.25, 0.25], ["O", "8h", 0, 0.0227, 0.2312], ["O", "8i", 0.22, 0.25, 0.0096]], "relaxed_in": "r²SCAN", "starting_structure": "a calculated one from the Alexandria database"}, "values": {"magnetic_order": "antiferromagnetic", "kind_of_order_is_decided_in_this_method": true, "net_moment_μB_per_formula_unit": 0.0, "site_moments_μB": {"Cu": [0.08, -0.08], "Mn": [2.69, -2.69], "Cr": [2.36, -2.36]}, "list_of_orders": [{"order": "the ground state's order (spins opposed in none of the Mn–Mn pairs at 2.92 Å, half of the Cr–Mn pairs at 2.93 Å, all of the Cr–Cr pairs at 2.95 Å and none at 5.06 Å)", "energy_meV_per_magnetic_atom": -0.4}, {"order": "parallel spins", "energy_meV_per_magnetic_atom": 0}, {"order": "spins opposed in none of the Mn–Mn pairs at 2.92 Å, half of the Cr–Mn pairs at 2.93 Å, all of the Cr–Cr pairs at 2.95 Å and all at 5.06 Å", "energy_meV_per_magnetic_atom": 2.9}, {"order": "spins opposed in all of the Mn–Mn pairs at 2.92 Å, half of the Cr–Mn pairs at 2.93 Å, all of the Cr–Cr pairs at 2.95 Å and none at 5.06 Å", "energy_meV_per_magnetic_atom": 7.0}, {"order": "Cr opposed to Mn (spins opposed in none of the Mn–Mn pairs at 2.92 Å, all of the Cr–Mn pairs at 2.93 Å, none of the Cr–Cr pairs at 2.95 Å and none at 5.06 Å)", "energy_meV_per_magnetic_atom": 22}]}, "ground_state": {"method": "r²SCAN", "program": "dft", "energy_above_hull_meV_per_atom": 0}, "notes_on_the_results": {"notes": ["By their coarse meshes of k-points, the list's energies can be several meV off.", "In r²SCAN+U the crystal comes out ferrimagnetic instead.", "Spins are opposed in half of the Cr–Mn pairs at 2.92 Å and in all of the Cr–Cr pairs at 2.93 Å. The spins form (100) layers 1.5 Å apart, two up and two down.", "This is the lowest state found from 12 collinear starts. The list's distances and energies, per Mn or Cr atom, are from rougher runs with fewer k-points, on the structure relaxed from parallel spins. With the two compared states relaxed and with the full k-points, this state lies 4.5 meV per Mn or Cr atom below parallel spins. The list leaves out further states, from +7.4 up.", "In its magnetic order, a distortion shifts atoms by up to 0.02 Å, which is averaged out in the structure that is given.", "Without a U, the gap in r²SCAN of a compound with moments on an open d shell can be several times too narrow."]}}